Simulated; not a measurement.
{"reaction": "Ir(allyl)(CO)2 + NH3 → Ir(NH2)(CO)2 + propene", "what": "Exchange of allyl in (allyl)dicarbonyliridium with NH3, in the gas", "ligands": {"allyl": "allyl", "CO": "carbonyl", "NH2": "amido"}, "about": "Each species is calculated as one uncharged molecule in vacuum, in its lowest form found, whatever its form in a real solid, liquid or vapour. Molecules are chosen to fill series, and some have never been made.", "series": ["Exchange of X in Ir(CO)2X with NH3, in the gas"], "method": {"program": "The DFT code, in Gaussian basis sets, with all electrons and scalar relativity (X2C).", "structures": "Shapes, conformers and spins were searched with the learned potential OrbMol-v2. The lowest few of each spin were then relaxed in PBE0-D3(BJ), which also gave the harmonic vibrations. That used x2c-TZVPPall on C and H, and the energies' basis on other atoms.", "energies": "Single points on those structures, each with a search for lower electronic states, in x2c-TZVPPall (quadruple zeta from K on) with added diffuse functions, and with no counterpoise correction. Open shells are unrestricted, and so is a singlet where that lowers it. Each species has the spin that is lowest in ωB97M-V, which is the main method. ωB97M(2) is a double hybrid. Its second-order term can fail badly for a partly filled d shell, above all in the first row.", "CCSD(T)": "On restricted Hartree–Fock orbitals, in x2c-TZVPPall, plus MP2's change on going to x2c-QZVPPall with added diffuse functions. Hf to Hg instead have cc-pwCVTZ-PP and cc-pwCVQZ-PP, with core potentials. The valence is correlated, with any shells just under it, and the rest is frozen. It isn't extrapolated to a complete basis.", "thermal_terms": "An ideal gas at 1 bar, of rigid rotors with PBE0-D3(BJ)'s unscaled harmonic vibrations. The entropy of modes under about 100 cm⁻¹ is damped by Grimme's formula. Only one conformer counts, so entropies and free energies of floppy molecules are rough. All the methods share these terms, and the spin–orbit shift.", "charges_and_bond_orders": "Intrinsic charges and spin populations come from the DFT code's own form of intrinsic atomic orbitals, and bond orders are Wiberg–Mayer indices in similar orbitals.", "spin_orbit_coupling": "Its shift is that of self-consistent two-component PBE0, in a triple-zeta basis with spin–orbit core potentials on heavy atoms. A light degenerate radical has its first-order lowering instead, and a free F, Cl or Br atom has its hydride's shift plus that lowering (an atom's from the DFT code's built-in PBE atom)."}, "check_against_measurements": "This reaction counts as unchecked, as the check had too few cases like it. On 30 measured exchange enthalpies (nearly all the mean, per ligand, of replacing all of a centre's halides, methyls or hydrides with HF or water), ωB97M-V is off by a mean of 5 kJ/mol (11%), and passes the marks that were set beforehand.", "check_of_the_search": "Of 139 random reactions that were searched again, with 2.5 times the effort and other random starts, 0 of 263 species and 2 of 32 saddles came out over 4 kJ/mol lower. The largest fall in a barrier was 41 kJ/mol (13%). The reaction enthalpies moved by a mean of 0.1 kJ/mol (0.04%). That leaves out 1 whose repeat hadn't ended.", "products_less_reactants": {"enthalpy_at_298_K_kJ_per_mol": {"ωB97M-V": 80.8, "PBE0-D3(BJ)": 74.9, "r²SCAN-D4": 65.7, "ωB97M(2)": 85.8, "CCSD(T)": 74.1}, "agreement": "The 5 values agree on its sign. They span 20 kJ/mol, or 25% of ωB97M-V's.", "its_parts_kJ_per_mol": {"ωB97M-V electronic energy": 80.8, "spin–orbit shift": 0.0, "PBE0-D3(BJ) zero-point energy": 1.9, "heating to 298 K": -1.9}, "PBE0-D3(BJ)_entropy_at_298_K_J_per_mol_K": 31, "ωB97M-V_Gibbs_energy_at_1_bar_kJ_per_mol": {"298 K": 72, "500 K": 64, "700 K": 57}, "D3(BJ)_dispersion's_part_of_PBE0's_value_kJ_per_mol": 6.8}, "barrier": {"path": "One step, in the reactant's spin, in which one molecule of the co-reactant binds to the centre, and passes a hydrogen to the leaving ligand's donor atom. No other mechanism was searched, and one may be faster. Any complex of the two reactants isn't calculated here. Where a Lewis acid meets a base such as NH3 or H2O, the barrier from their complex can be higher by 100 kJ/mol or more.", "search": "It's the lowest found in 16 tries with the learned potential OrbMol-v2, refined in PBE0-D3(BJ). It was followed downhill to both sides in PBE0-D3(BJ) too.", "check_against_measurements": "This kind of step is unchecked, as the check had no such case. A check on 9 measured activation energies (of β-hydride elimination from alkyls of B, Al and Ga, and of the decay of SiH4, Si2H6 and GeH4) missed its marks, as only 5 gave a saddle in PBE0. With ωB97M-V added for such saddles, 9 of the same cases give one, and ωB97M-V is off by a mean of 10 kJ/mol (6.3%), and most on Si2H6, whose saddle lies under its products. Its changes between like molecules are 83% off, and too few are clear for a verdict.", "notes": ["In enthalpy the saddle lies below the separate products, so parting those takes more than this barrier."], "from_the_separate_reactants_to_the_saddle_without_tunnelling": {"enthalpy_at_298_K_kJ_per_mol": {"ωB97M-V": 68.9, "PBE0-D3(BJ)": 48.5, "r²SCAN-D4": 36.9, "ωB97M(2)": 65.2, "CCSD(T)": 63.7}, "agreement": "The 5 values agree on its sign. They span 32 kJ/mol, or 47% of ωB97M-V's.", "its_parts_kJ_per_mol": {"ωB97M-V electronic energy": 75.4, "spin–orbit shift": -0.3, "PBE0-D3(BJ) zero-point energy": -1.4, "heating to 298 K": -4.7}, "PBE0-D3(BJ)_entropy_at_298_K_J_per_mol_K": -149, "ωB97M-V_Gibbs_energy_at_1_bar_kJ_per_mol": {"298 K": 113, "500 K": 145, "700 K": 175}, "D3(BJ)_dispersion's_part_of_PBE0's_value_kJ_per_mol": -10.6}, "saddle_in_PBE0-D3(BJ)": {"imaginary_wavenumber_cm⁻¹": 659, "breaking": [{"bond": "N–H", "length_Å": 1.498, "order": 0.3}, {"bond": "Ir–C", "length_Å": 3.48, "order": 0.04}], "forming": [{"bond": "C–H", "length_Å": 1.239, "order": 0.58}, {"bond": "Ir–N", "length_Å": 2.057, "order": 0.49}], "moving_hydrogen's_intrinsic_charge_e": 0.24, "centre's_intrinsic_charge_e": 0.45, "atoms_Å": "Ir 0.000 0.000 0.000; C 2.739 -1.398 1.629; C 2.404 -1.424 0.248; C 1.231 -1.933 -0.286; H 3.763 -1.123 1.862; H 2.378 -2.245 2.211; H 3.061 -0.892 -0.437; H 0.646 -2.626 0.315; H 1.206 -2.120 -1.352; C -1.187 1.385 0.155; O -1.950 2.233 0.241; C -0.621 -0.439 -1.686; O -1.005 -0.702 -2.732; N 0.780 0.415 1.857; H 1.959 -0.502 1.981; H 1.193 1.342 1.905; H 0.094 0.383 2.605"}}, "rates": {"method": "Transition-state theory for this one path, with no tunnelling or recrossing, for a free precursor molecule in 100 Pa of the co-reactant. It's capped where the step or its reverse would outrun the collisions of hard spheres 5 Å across. Where the two bind by over about 90 kJ/mol, most of the precursor can be held as their complex, and reacts more slowly than this. It's the forward rate alone, in the high-pressure limit, so a small molecule at a reactor's pressure can be far slower, and a surface far faster. The rates aren't checked against measurements, and an error of 10 kJ/mol changes one 8-fold at 300 °C. The methods share their entropies, whose error can be tenfold too, and isn't in the spread.", "200 °C": {"log10_of_the_rate_per_s": {"ωB97M-V": -5.5, "PBE0-D3(BJ)": -3.2, "r²SCAN-D4": -2.0, "ωB97M(2)": -5.1, "CCSD(T)": -4.9}, "spread_across_methods_in_powers_of_ten": 3.5, "in_ωB97M-V": {"set_by": "the saddle", "ΔH_kJ_per_mol": 69, "log10_of_the_prefactor_of_exp(−ΔH/RT)_per_s": 2.1}}, "300 °C": {"log10_of_the_rate_per_s": {"ωB97M-V": -4.1, "PBE0-D3(BJ)": -2.3, "r²SCAN-D4": -1.2, "ωB97M(2)": -3.8, "CCSD(T)": -3.6}, "spread_across_methods_in_powers_of_ten": 2.9, "in_ωB97M-V": {"set_by": "the saddle", "ΔH_kJ_per_mol": 69, "log10_of_the_prefactor_of_exp(−ΔH/RT)_per_s": 2.2}}, "400 °C": {"log10_of_the_rate_per_s": {"ωB97M-V": -3.1, "PBE0-D3(BJ)": -1.5, "r²SCAN-D4": -0.6, "ωB97M(2)": -2.8, "CCSD(T)": -2.7}, "spread_across_methods_in_powers_of_ten": 2.5, "in_ωB97M-V": {"set_by": "the saddle", "ΔH_kJ_per_mol": 70, "log10_of_the_prefactor_of_exp(−ΔH/RT)_per_s": 2.3}}}, "species": [{"species": "Ir(allyl)(CO)2", "name": "(allyl)dicarbonyliridium", "formula": "C5H5IrO2", "spin": "singlet", "spins_tried": ["singlet", "triplet"], "starts_relaxed": {"by the learned potential": 30, "by DFT, until clearly higher": 4}, "in_PBE0-D3(BJ)": {"bonds_to_the_centre": [{"ligand": "allyl", "count": 1, "binds": "by 3 of its 3 possible donor atoms", "distances_Å": {"Ir–C": [2.176, 2.191, 2.191]}, "sum_of_those_bonds'_orders": 1.04, "ligand's_intrinsic_charge_e": -0.28}, {"ligand": "CO", "count": 2, "distances_Å": {"Ir–C": 1.863}, "bond_order": 1.05, "relaxed_force_constant_N_per_m": 384, "ligand's_intrinsic_charge_e": -0.07}], "angles_degrees": {"C–Ir–C": [95], "C–Ir–allyl": [132]}, "centre's_charge_e": {"intrinsic": 0.42, "Bader": 0.48}, "dipole_moment_D": 2.84, "highest_filled_level_eV": -6.72, "orbital_gap_eV": 4.78, "zero_point_energy_kJ_per_mol": 231.5, "entropy_at_298_K_J_per_mol_K": 391, "strongest_harmonic_infrared_bands_[cm⁻¹,km/mol]": [[493, 14], [526, 55], [595, 55], [2096, 1144], [2155, 780]], "atoms_Å": "Ir 0.000 0.000 0.000; C 1.249 -0.880 1.571; C 2.017 -0.712 0.401; C 1.590 -1.265 -0.822; H 1.524 -0.328 2.460; H 0.727 -1.817 1.746; H 2.774 0.066 0.384; H 1.094 -2.232 -0.835; H 2.120 -1.001 -1.727; C -1.212 0.899 1.093; O -1.943 1.449 1.777; C -0.829 0.465 -1.603; O -1.321 0.746 -2.594"}}, {"species": "NH3", "name": "ammonia", "formula": "H3N", "smiles": "N", "spin": "singlet"}, {"species": "Ir(NH2)(CO)2", "name": "amidodicarbonyliridium", "formula": "C2H2IrNO2", "spin": "singlet", "spins_tried": ["singlet", "triplet"], "starts_relaxed": {"by the learned potential": 30, "by DFT, until clearly higher": 12}, "in_PBE0-D3(BJ)": {"bonds_to_the_centre": [{"ligand": "NH2", "count": 1, "distances_Å": {"Ir–N": 1.896}, "bond_order": 0.81, "relaxed_force_constant_N_per_m": 430, "ligand's_intrinsic_charge_e": -0.35}, {"ligand": "CO", "count": 2, "distances_Å": {"Ir–C": 1.829}, "bond_order": 1.16, "relaxed_force_constant_N_per_m": 404, "ligand's_intrinsic_charge_e": -0.06}], "angles_degrees": {"C–Ir–C": [84], "C–Ir–N": [138]}, "centre's_charge_e": {"intrinsic": 0.47, "Bader": 0.66}, "dipole_moment_D": 2.55, "highest_filled_level_eV": -7.12, "orbital_gap_eV": 5.21, "zero_point_energy_kJ_per_mol": 114.7, "entropy_at_298_K_J_per_mol_K": 351, "strongest_harmonic_infrared_bands_[cm⁻¹,km/mol]": [[658, 82], [715, 78], [2090, 1157], [2158, 581], [3554, 42]], "atoms_Å": "Ir 0.000 0.000 0.000; N -1.667 0.369 0.824; H -2.567 0.290 0.371; H -1.784 0.672 1.781; C 1.274 0.904 -0.951; O 2.026 1.534 -1.539; C 1.114 -1.432 -0.229; O 1.758 -2.372 -0.331"}}, {"species": "propene", "name": "propene", "formula": "C3H6", "smiles": "C=CC", "spin": "singlet"}], "run_times": ["search over shapes, conformers and spins, with the learned potential OrbMol-v2, 4 runs (4 to 13 atoms): 11 to 71 s each on 4 vCPUs (AMD EPYC, Intel Xeon).", "PBE0-D3(BJ) relaxations and vibrations, in the DFT code (13 atoms): 423 s on 8 vCPUs (AMD EPYC).", "single points in four functionals, with PBE0's charges and bond orders, in the DFT code, 2 runs (13 to 17 atoms): 111 to 179 s each on 8 vCPUs (AMD EPYC).", "PBE0-D3(BJ) relaxations and vibrations, in the DFT code, 3 runs (4 to 9 atoms): 7 to 2,965 s each on 4 vCPUs (AMD EPYC).", "single points in four functionals, with PBE0's charges and bond orders, in the DFT code, 3 runs (4 to 9 atoms): 15 to 130 s each on 4 vCPUs (AMD EPYC).", "PBE0 single points without and with spin–orbit coupling, in the DFT code, 4 runs (4 to 13 atoms): 3 to 13 s each on 4 vCPUs (AMD EPYC).", "CCSD(T) in a triple-zeta basis, and MP2 in a quadruple-zeta one, in the DFT code, 2 runs (8 to 13 atoms): 55 to 223 s each on 16 vCPUs (AMD EPYC).", "CCSD(T) in a triple-zeta basis, and MP2 in a quadruple-zeta one, in the DFT code (4 atoms): 3 s on 4 vCPUs (AMD EPYC).", "CCSD(T) in a triple-zeta basis, and MP2 in a quadruple-zeta one, in the DFT code (9 atoms): 7 s on 8 vCPUs (AMD EPYC).", "search for the saddle point, with the learned potential OrbMol-v2 (17 atoms): 199 s on 4 vCPUs (AMD EPYC).", "PBE0-D3(BJ) saddle search and vibrations, in the DFT code (17 atoms): 947 s on 8 vCPUs (Intel Xeon).", "PBE0 single points without and with spin–orbit coupling, in the DFT code (17 atoms): 10 s on 8 vCPUs (AMD EPYC).", "CCSD(T) in a triple-zeta basis, and MP2 in a quadruple-zeta one, in the DFT code (17 atoms): 346 s on 32 vCPUs (AMD EPYC)."]}